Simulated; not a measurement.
{"reaction": "GeMeF3 → GeMeF2 + F", "what": "Loss of F from trifluoro(methyl)germane as a radical, in the gas", "ligands": {"Me": "methyl"}, "about": "Each species is calculated as one uncharged molecule in vacuum, in its lowest form found, whatever its form in a real solid, liquid or vapour. Molecules are chosen to fill series, and some have never been made.", "series": ["Loss of F from MMeF3 as a radical, in the gas", "Loss of X from GeMeX3 as a radical, in the gas", "Loss of F from GeF3Z as a radical, in the gas", "Loss of F from GeFₙMe₄₋ₙ as a radical, in the gas"], "method": {"program": "The DFT code, in Gaussian basis sets, with all electrons and scalar relativity (X2C).", "structures": "Shapes, conformers and spins were searched with the learned potential OrbMol-v2. The lowest few of each spin were then relaxed in PBE0-D3(BJ), which also gave the harmonic vibrations. That used x2c-TZVPPall on C and H, and the energies' basis on other atoms.", "energies": "Single points on those structures, each with a search for lower electronic states, in x2c-TZVPPall (quadruple zeta from K on) with added diffuse functions, and with no counterpoise correction. Open shells are unrestricted, and so is a singlet where that lowers it. Each species has the spin that is lowest in ωB97M-V, which is the main method. ωB97M(2) is a double hybrid.", "CCSD(T)": "On restricted Hartree–Fock orbitals, in x2c-TZVPPall, plus MP2's change on going to x2c-QZVPPall with added diffuse functions. Hf to Hg instead have cc-pwCVTZ-PP and cc-pwCVQZ-PP, with core potentials. The valence is correlated, with any shells just under it, and the rest is frozen. It isn't extrapolated to a complete basis.", "thermal_terms": "An ideal gas at 1 bar, of rigid rotors with PBE0-D3(BJ)'s unscaled harmonic vibrations. The entropy of modes under about 100 cm⁻¹ is damped by Grimme's formula. Only one conformer counts, so entropies and free energies of floppy molecules are rough. All the methods share these terms, and the spin–orbit shift.", "charges_and_bond_orders": "Intrinsic charges and spin populations come from the DFT code's own form of intrinsic atomic orbitals, and bond orders are Wiberg–Mayer indices in similar orbitals.", "spin_orbit_coupling": "Only degenerate radicals' first-order lowering is counted, from their PBE0 orbitals, or for a free atom from the DFT code's built-in PBE atom."}, "check_against_measurements": "On 36 measured main-group bond enthalpies (nearly all to H, halogens or alkyls, and none of them to Ga or In), ωB97M-V is off by a mean of 10 kJ/mol (3.1%), and passes the marks that were set beforehand. Its changes between like molecules are 18% off, and 40 of the 40 clear ones have the right sign. The other methods' mean errors are PBE0-D3(BJ) 4.7% on 39, r²SCAN-D4 5.4% on 39, ωB97M(2) 3.3%, CCSD(T) 3.3% on 38. Cases that the two ωB97M functionals were probably fitted to don't count for those.", "check_of_the_search": "Of 139 random reactions that were searched again, with 2.5 times the effort and other random starts, 0 of 263 species and 2 of 32 saddles came out over 4 kJ/mol lower. The largest fall in a barrier was 41 kJ/mol (13%). The reaction enthalpies moved by a mean of 0.1 kJ/mol (0.04%). That leaves out 1 whose repeat hadn't ended.", "products_less_reactants": {"enthalpy_at_298_K_kJ_per_mol": {"ωB97M-V": 533.9, "PBE0-D3(BJ)": 522.9, "r²SCAN-D4": 529.9, "ωB97M(2)": 541.2, "CCSD(T)": 546.4}, "agreement": "The 5 values agree on its sign. They span 23 kJ/mol, or 4% of ωB97M-V's.", "its_parts_kJ_per_mol": {"ωB97M-V electronic energy": 541.4, "spin–orbit shift": -1.7, "PBE0-D3(BJ) zero-point energy": -9.9, "heating to 298 K": 4.0}, "PBE0-D3(BJ)_entropy_at_298_K_J_per_mol_K": 153, "ωB97M-V_Gibbs_energy_at_1_bar_kJ_per_mol": {"298 K": 488, "500 K": 457, "700 K": 426}, "D3(BJ)_dispersion's_part_of_PBE0's_value_kJ_per_mol": 1.5}, "the_broken_bond_in_PBE0-D3(BJ)": {"ligand": "F", "distances_Å": {"Ge–F": 1.709}, "bond_order": 0.69, "relaxed_force_constant_N_per_m": 477, "ligand's_intrinsic_charge_e": -0.54, "ligand's_Bader_charge_e": -0.71, "electronic_energy_to_part_the_unrelaxed_fragments_kJ_per_mol": 541, "their_relaxation_afterwards_kJ_per_mol": {"the rest": -12, "the ligand": 0}}, "ceilings_on_the_rate": {"method": "A rough ceiling, as no path was searched: the equilibrium constant, times the rate at which the two products would rejoin if every collision of hard spheres 5 Å across did so, and at most kT/h. A barrier to rejoining, a change of spin or the need to line up makes the real rate lower, perhaps by powers of ten. It's the forward rate alone, in the high-pressure limit, so a small molecule at a reactor's pressure can be far slower, and a surface far faster. The rates aren't checked against measurements, and an error of 10 kJ/mol changes one 8-fold at 300 °C. The methods share their entropies, whose error can be tenfold too, and isn't in the spread.", "200 °C": {"log10_of_the_rate_per_s": {"ωB97M-V": -40.9, "PBE0-D3(BJ)": -39.7, "r²SCAN-D4": -40.5, "ωB97M(2)": -41.7, "CCSD(T)": -42.3}, "spread_across_methods_in_powers_of_ten": 2.6, "in_ωB97M-V": {"set_by": "the products' parting", "ΔH_kJ_per_mol": 535, "log10_of_the_prefactor_of_exp(−ΔH/RT)_per_s": 18.1}}, "300 °C": {"log10_of_the_rate_per_s": {"ωB97M-V": -30.7, "PBE0-D3(BJ)": -29.7, "r²SCAN-D4": -30.3, "ωB97M(2)": -31.3, "CCSD(T)": -31.8}, "spread_across_methods_in_powers_of_ten": 2.1, "in_ωB97M-V": {"set_by": "the products' parting", "ΔH_kJ_per_mol": 535, "log10_of_the_prefactor_of_exp(−ΔH/RT)_per_s": 18.1}}, "400 °C": {"log10_of_the_rate_per_s": {"ωB97M-V": -23.5, "PBE0-D3(BJ)": -22.6, "r²SCAN-D4": -23.1, "ωB97M(2)": -24.0, "CCSD(T)": -24.4}, "spread_across_methods_in_powers_of_ten": 1.8, "in_ωB97M-V": {"set_by": "the products' parting", "ΔH_kJ_per_mol": 535, "log10_of_the_prefactor_of_exp(−ΔH/RT)_per_s": 18.1}}}, "species": [{"species": "GeMeF3", "name": "trifluoro(methyl)germane", "formula": "CH3F3Ge", "spin": "singlet", "starts_relaxed": {"by the learned potential": 16, "by DFT, until clearly higher": 3}, "in_PBE0-D3(BJ)": {"bonds_to_the_centre": [{"ligand": "Me", "count": 1, "distances_Å": {"Ge–C": 1.904}, "bond_order": 0.91, "relaxed_force_constant_N_per_m": 294, "ligand's_intrinsic_charge_e": -0.19}, {"ligand": "F", "count": 3, "distances_Å": {"Ge–F": 1.709}, "bond_order": 0.69, "relaxed_force_constant_N_per_m": 477, "ligand's_intrinsic_charge_e": -0.54}], "angles_degrees": {"C–Ge–F": [113], "F–Ge–F": [105]}, "centre's_charge_e": {"intrinsic": 1.8, "Bader": 2.38}, "dipole_moment_D": 3.78, "highest_filled_level_eV": -10.57, "orbital_gap_eV": 9.73, "zero_point_energy_kJ_per_mol": 115.6, "entropy_at_298_K_J_per_mol_K": 335, "strongest_harmonic_infrared_bands_[cm⁻¹,km/mol]": [[237, 29], [275, 54], [738, 284], [839, 75], [1281, 10]], "atoms_Å": "Ge 0.000 0.000 0.000; C 1.868 -0.164 0.330; H 2.392 0.636 -0.191; H 2.048 -0.089 1.400; H 2.209 -1.130 -0.037; F -0.415 -0.159 -1.651; F -0.643 1.508 0.483; F -0.938 -1.172 0.817"}}, {"species": "GeMeF2", "name": "difluoro(methyl)germanium", "formula": "CH3F2Ge", "spin": "doublet", "⟨S²⟩_in_ωB97M-V": 0.753, "starts_relaxed": {"by the learned potential": 24, "by DFT, until clearly higher": 3}, "in_PBE0-D3(BJ)": {"bonds_to_the_centre": [{"ligand": "Me", "count": 1, "distances_Å": {"Ge–C": 1.963}, "bond_order": 0.93, "relaxed_force_constant_N_per_m": 205, "ligand's_intrinsic_charge_e": -0.16}, {"ligand": "F", "count": 2, "distances_Å": {"Ge–F": 1.738}, "bond_order": 0.71, "relaxed_force_constant_N_per_m": 408, "ligand's_intrinsic_charge_e": -0.54}], "angles_degrees": {"C–Ge–F": [107], "F–Ge–F": [103]}, "centre's_charge_e": {"intrinsic": 1.25, "Bader": 1.67}, "centre's_intrinsic_spin_population": 0.68, "dipole_moment_D": 3.32, "highest_filled_level_eV": -7.11, "orbital_gap_eV": 3.47, "zero_point_energy_kJ_per_mol": 105.7, "entropy_at_298_K_J_per_mol_K": 330, "strongest_harmonic_infrared_bands_[cm⁻¹,km/mol]": [[206, 14], [232, 13], [679, 204], [774, 24], [795, 18]], "atoms_Å": "Ge 0.000 0.000 0.000; C 0.350 0.378 -1.894; H -0.584 0.642 -2.385; H 1.045 1.218 -1.901; H 0.797 -0.500 -2.357; F -0.549 1.485 0.716; F 1.545 -0.246 0.757"}}, {"species": "F", "name": "fluorine atom", "formula": "F", "smiles": "[F]", "spin": "doublet", "⟨S²⟩_in_ωB97M-V": 0.752}], "run_times": ["search over shapes, conformers and spins, with the learned potential OrbMol-v2, 2 runs (7 to 8 atoms): 18 to 29 s each on 4 vCPUs (AMD EPYC).", "PBE0-D3(BJ) relaxations and vibrations, in the DFT code, 3 runs (1 to 8 atoms): 4 to 242 s each on 4 vCPUs (AMD EPYC).", "single points in four functionals, with PBE0's charges and bond orders, in the DFT code, 3 runs (1 to 8 atoms): 3 to 72 s each on 4 vCPUs (AMD EPYC).", "CCSD(T) in a triple-zeta basis, and MP2 in a quadruple-zeta one, in the DFT code, 2 runs (7 to 8 atoms): 55 to 73 s each on 8 vCPUs (AMD EPYC).", "CCSD(T) in a triple-zeta basis, and MP2 in a quadruple-zeta one, in the DFT code (1 atoms): 4 s on 4 vCPUs (AMD EPYC).", "PBE0-D3(BJ) single points of the two unrelaxed fragments, in the DFT code (7 atoms): 8 s on 4 vCPUs (AMD EPYC)."]}